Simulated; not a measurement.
{"formula": "BaSrCa2", "space_group": "Cmcm", "property": "relaxed structure and formation energy", "method": {"name": "r²SCAN", "program": "dft", "known_error": "On alloys and other crystals with few anions or none in our tests, it missed measured formation enthalpies by 0.05 eV per atom and volumes by 1.5% on average. Its competing phases and elements may have used any of our builds. Put on one zero, their energies agreed within 0.13 meV per atom in nine of ten, but about one magnetic run in fifty ended in another state."}, "notes": ["A learned potential took the relaxation's first steps, and DFT finished it. No distortion of lower symmetry was looked for, except any that an order of spins or orbitals brings, so the crystal may be unstable against one.", "The hull is built from a list of measured and predicted phases of these elements, in the same method. Most of those were relaxed by a learned potential and then loosely by DFT, which in a few left the potential's cell as it was.", "The states at the Fermi level are averaged over about 0.1 eV.", "The formation energy is relative to bcc Ba, fcc Sr (ferromagnetic in r²SCAN, unlike the real metal; the moments lower that metal by about 8 meV per Sr atom) and fcc Ca."], "caution": "Some of these results are doubtful; see the notes after them.", "structure": {"cell": {"a": 8.446, "b": 14.501, "c": 6.794}, "sites": [["Ba", "4c", 0, 0.1622, 0.25], ["Sr", "4c", 0, 0.6624, 0.25], ["Ca", "8g", 0.2454, 0.4184, 0.25]], "relaxed_in": "r²SCAN", "before_relaxation": {"source": "a calculated one from the Alexandria database", "space_group": "Cmcm", "cell": {"a": 9.308, "b": 13.155, "c": 6.543}, "sites": [["Ba", "4c", 0, 0.129, 0.25], ["Sr", "4c", 0, 0.6286, 0.25], ["Ca", "8g", 0.246, 0.3795, 0.25]]}}, "values": {"formation_energy_eV_per_atom": -0.014, "energy_above_hull_meV_per_atom": 0, "cohesive_energy_eV_per_atom": 2.01, "band_gap_eV": 0.0, "states_at_fermi_level_per_eV_per_atom": 0.62, "unenhanced_sommerfeld_coefficient_mJ_per_K2_per_mol_of_atoms": 1.47, "density_g_per_cm3": 2.44, "volume_Å3_per_atom": 52.0, "magnetic_order": "none", "kind_of_order_is_decided_in_this_method": false, "dimensions_of_bonding": 3, "is_polar": false, "nearest_neighbours_Å": {"Sr–Ca": 4.1, "Ba–Ca": 4.14}, "neighbours": {"Ba": "8 Ca (2 at 4.14, 4 at 4.19 and 2 at 4.25 Å) and 4 Sr (2 at 4.22 and 2 at 4.24 Å) [anticuboctahedron]", "Sr": "8 Ca (2 at 4.10, 4 at 4.15 and 2 at 4.29 Å) and 4 Ba (2 at 4.22 and 2 at 4.24 Å) [anticuboctahedron]", "Ca": "4 Sr (1 at 4.10, 2 at 4.15 and 1 at 4.29 Å), 4 Ba (1 at 4.14, 2 at 4.19 and 1 at 4.25 Å) and 4 Ca (2 at 4.14, 1 at 4.15 and 1 at 4.30 Å) [anticuboctahedron]"}, "lowest_mixture_of_other_formulas": [{"formula": "Ca", "share_of_atoms": 0.394}, {"formula": "Sr2Ca", "space_group": "P-3m1", "share_of_atoms": 0.317, "formation_energy_eV_per_atom": -0.01, "structure_is_from": "our own calculations"}, {"formula": "Ba13Sr2", "space_group": "P-1", "share_of_atoms": 0.288, "formation_energy_eV_per_atom": -0.022, "structure_is_from": "Alexandria"}], "energy_above_that_mixture_meV_per_atom": -4}, "notes_on_the_results": {"notes": ["The crystal's relaxation moved far from the starting structure.", "Another structure of this formula, one from Alexandria in space group Cmcm too but with its atoms arranged differently, lies 42 meV per atom above the crystal.", "No moments are counted, by the atomic spheres and the net moment, but the run that gives its energy is spin-polarised, which the real crystal may not be. Its spin density's absolute value adds up to 0.60 μB per atom. Other results here may be for a state without spin. A rougher run with a net moment of 1 μB held in the primitive cell lay 42 meV per atom lower, so a state with moments probably lies lower. In the run that had moments, the largest on an atom was 0.06 μB."]}, "run_times": {"relaxation_and_ground_state": ["The learned potential PET-MAD, first guess at the structure, which DFT may not use (8 atoms): 15 s on 4 vCPUs (AMD EPYC).", "r²SCAN single point, 4 runs (8 atoms): from 12 s (96 k-points, light settings) to 33 s (24 k-points, spin-polarised) on 4 vCPUs (AMD EPYC), summing to 1.8 min.", "r²SCAN relaxation, 5 runs (8 atoms): from 13 s (216 k-points, 4 steps) to 51 s (90 k-points, spin-polarised, 11 steps) on 16 vCPUs (AMD EPYC), summing to 2.5 min.", "r²SCAN single point with band energies, 3 runs (8 atoms, bands at 114 k-points): from 13 s (120 k-points) to 31 s (216 k-points, spin-polarised) on 16 vCPUs (AMD EPYC), summing to 59 s.", "Together these used 63 vCPU-minutes."]}}